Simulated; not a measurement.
{"formula": "MnWO4", "space_group": "P2/c", "property": "the elastic constants, and the bulk, shear and Young's moduli", "method": {"name": "small strains, starting from the crystal as relaxed in SCAN", "program": "VASP 6.6.1", "run_in": "SCAN", "as_run": ["VASP strained the relaxed crystal, in SCAN."], "in_general": "The cell is strained slightly along each independent direction, its atoms are relaxed, and the elastic constants are read from the stresses, in the ground state's own method and magnetic order. The moduli are Hill's means for a dense polycrystal at 0 K. They say how a perfect crystal gives at first, and nothing of when it yields or breaks. Our DFT code, VASP or ABINIT gives the forces and stresses, and our own scripts fit the constants to them. Outside our DFT code they also relax the atoms, and they correct VASP's stress for its cutoff."}, "notes": ["VASP strained the relaxed crystal, in SCAN."], "values": {"bulk_modulus_in_GPa": 143, "shear_modulus_in_GPa": 56, "Young's_modulus_in_GPa": 149}, "structure": {"cell": {"a": 4.763, "b": 5.736, "c": 4.965, "beta": 90.91}, "sites": [["Mn", "2e", 0, 0.1815, 0.25], ["W", "2f", 0.5, 0.682, 0.25], ["O", "4g", 0.2463, 0.124, 0.6022], ["O", "4g", 0.2864, 0.3958, 0.0577]], "relaxed_in": "SCAN", "starting_structure": "a measured one from the Crystallography Open Database"}, "notes_on_the_results": {"notes": ["Elastic constants in GPa (atoms relaxed under strains of about 1%, x along a and y in the plane of a and b): C₁₁ = 210, C₁₂ = 97.0, C₁₃ = 112, C₂₂ = 194, C₂₃ = 102, C₃₃ = 281, C₄₄ = 65.3, C₅₅ = 74.0, C₆₆ = 36.5, C₁₅ = 7.7, C₂₅ = −7.1, C₃₅ = 16.5, C₄₆ = −16.4.", "A polycrystal, by Hill's mean: bulk modulus 143 GPa, shear modulus 56.1 GPa, Young's modulus 149 GPa, Poisson's ratio 0.33."]}, "run_times": {"this_calculation": ["The learned potential PET-OMat, finite-difference Hessian to precondition DFT's relaxation, 9 runs (24 atoms): 9 to 12 s each on 4 vCPUs (AMD EPYC), summing to 91 s.", "VASP, SCAN relaxation in a fixed cell for the elastic constants, 9 runs (24 atoms, 72 k-points, spin-polarised): from 28 min (5 steps) to 70 min (15 steps) on 32 vCPUs, summing to 6.8 h.", "Together these used 218 vCPU-hours."]}}